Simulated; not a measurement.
{"formula": "Rb3La3USe8", "space_group": "R-3m", "property": "refractive index and optical absorption", "method": {"name": "r²SCAN+rVV10 by independent particles, moved to HSE06's gap, without excitons, local fields, phonons or spin–orbit coupling", "program": "dft", "known_error": "We have no test on magnets, and in our tests on 54 other crystals with direct gaps over 1.2 eV, it missed the refractive index measured below the gap by 3% on average."}, "notes": ["Spin–orbit coupling, which is left out, splits a partly filled f shell, and may change the gap and this spectrum markedly.", "The onsets share the error of HSE06's gap. We have no test on such magnets, and in our tests on four magnetic dioxides of actinides HSE06 missed the measured gap by 0.3 eV on average.", "The remaining notes are on the crystal's structure and ground state.", "A partly filled 5f shell has several states in r²SCAN, and a calculation can end in one that is up to 0.1 eV per atom above the lowest, with another gap and another ranking of the magnetic orders.", "The ground state's moments on uranium are the spins alone, without the orbital moments that spin–orbit coupling brings. The real moments on uranium, and their order, may be quite different, or they may vanish.", "r²SCAN puts the filled 5f levels of uranium too high and the empty ones too low, so the real gap may be much wider than r²SCAN's.", "With spin–orbit coupling a gap in r²SCAN+rVV10 is usually too narrow, so it needn't be nearer the real one than the gap without.", "r²SCAN+rVV10 can choose the wrong magnetic order, or give one to a crystal that really has none."], "caution": "Some of these results are doubtful; see the notes after them.", "structure": {"cell": {"a": 8.761, "c": 23.877}, "sites": [["Rb", "9d", 0.5, 0, 0.5], ["La", "9e", 0.5, 0, 0], ["U", "3a", 0, 0, 0], ["Se", "6c", 0, 0, 0.2652], ["Se", "18h", 0.1588, 0.8412, 0.0651]], "relaxed_in": "r²SCAN+rVV10", "starting_structure": "a calculated one from the Alexandria database"}, "values": {"refractive_index_at_long_wavelengths": 2.09, "electronic_permittivity": 4.35, "refractive_index_at_589_nm": 2.17, "refractive_index_at_589_nm_by_polarisation": {"across c": 2.22, "along c": 2.05}, "birefringence_at_long_wavelengths": 0.143, "birefringence_at_589_nm": 0.174, "abbe_number": null, "onset_of_direct_absorption_at_1_per_μm_eV": 2.77, "onset_above_band_gap_eV": 0.16, "onset_of_direct_absorption_at_10_per_μm_eV": 4.01, "direct_absorption_at_589_nm_per_μm": 0, "efficiency_of_an_ideal_solar_cell_0.5_μm_thick_by_direct_absorption_percent": 2.5}, "ground_state": {"method": "r²SCAN+rVV10", "program": "dft", "energy_above_hull_meV_per_atom": 23, "magnetic_order": "antiferromagnetic", "kind_of_order_is_decided_in_this_method": false}, "notes_on_the_results": {"notes": ["Every transition is moved up by 1.74 eV, which makes the least direct gap 2.74 eV, as in HSE06. The band gap in HSE06 is 2.61 eV, and without phonons nothing is absorbed between the two.", "The transition across r²SCAN+rVV10's least direct gap is forbidden or nearly so: its Kane energy 2|p|²/m is under 0.01 eV. The first transition at that point whose mean Kane energy is 1 eV or more lies 2.85 eV higher.", "Some polarisation reaches 1 per μm at 2.74 eV, but from 2.84 to 3.42 eV none does, and only at 3.59 eV do they all. By axis, it is first reached at 2.76 eV across c and 3.59 eV along c. In between, the strongest absorption falls back to 0.00 per μm, at 3.09 eV.", "Up to 10 eV, the mean ε₂, smoothed by 0.1 eV, has peaks of 1.1 at 4.1 eV, 6.0 at 6.0 eV and 7.3 at 8.2 eV.", "The mean index rises by 0.0680 from 656 to 486 nm, for an Abbe number of 17.2, which doesn't count, since the crystal absorbs at or near those wavelengths.", "Sunlight (AM1.5G) offers 4.9 mA/cm² above the band gap of 2.61 eV, of which a film 500 nm thick on a mirror, with no reflection at its front, absorbs 1.2 by direct transitions. With only the radiative loss of a perfect absorber with that gap, a film's efficiency would be 2.5%. That is as uncertain as the absorption near the edge.", "The shift exceeds the gap that it corrects, so the strength of the absorption near the edge is uncertain. Where that absorption is strong, the index is uncertain too, even at long wavelengths. In a magnet one shift for all transitions is crude, and those within an ion's own shell, which colour many such crystals, are missing. Its magnetic order, with its orbitals, has less symmetry than the given structure, and so adds to any difference between polarisations. Domains, or warmth, would average that part out. With uranium, spin–orbit coupling could lower the edge by anything from almost nothing to about 1.2 eV, and no value from this spectrum is corrected for that. If p, d or f levels of uranium form a band edge, spin–orbit coupling mixes them, which can brighten a weak or forbidden transition, though not one that parity forbids, and can shrink the spread between polarisations. r²SCAN+rVV10 misplaces the f levels of La and uranium, so the transitions from or to them are unreliable.", "The order of its spins splits polarisations that the given structure makes alike, so the spread of the onsets is unsure, and the birefringence may owe something to that order.", "A weaker band lies below the main absorption, and the onset at 1 per μm may be either's.", "The remaining notes are on the crystal's structure and ground state.", "The ground state's band edges weren't searched for again with spin–orbit coupling, so its gap with that may be too wide."]}, "run_times": {"this_property": ["HSE06 single point with band energies, 2 runs (30 atoms, 4 k-points, bands at 5 k-points, spin-polarised): 32 to 36 min each on 32 vCPUs (Intel Xeon).", "PBEsol+U single point, with its SCF unconverged, 2 runs (30 atoms, 4 k-points, spin-polarised): 8.8 to 16 min each on 4 vCPUs (Intel Xeon).", "PBEsol+U single point (30 atoms, 4 k-points, spin-polarised): 7.8 min on 16 vCPUs (Intel Xeon).", "PBEsol+U search for the lowest filling of the orbitals, with its SCF unconverged (30 atoms, 4 k-points, spin-polarised, light settings): 9.3 min on 4 vCPUs (Intel Xeon).", "r²SCAN+rVV10 single point with independent-particle optics, with its SCF unconverged, 4 runs (30 atoms, 48 k-points, spin-polarised): from 21 min (1 k-point for the optics, 146 empty bands) to 93 min (275 empty bands) on 16 vCPUs (Intel Xeon), summing to 3.5 h.", "r²SCAN+rVV10 single point with independent-particle optics, 2 runs (30 atoms, 48 k-points, spin-polarised): 46 min (1 k-point for the optics, 146 empty bands) and 2.9 h (275 empty bands, k·p interpolation between the k-points) on 32 vCPUs (Intel Xeon).", "Together these used 214 vCPU-hours."]}}